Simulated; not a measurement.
{"what": "Modifying a surface, as before an etch: added HCl, on AlN(0001), with NH₂ on three in four of the top Al atoms and NH₃ on the rest", "coverage": "1 HCl molecule in the cell, which is 1.0 per nm², or 1/12 for each (1×1) cell of the unreconstructed face", "series": "The coverage changes, through 1, 2, 4, 6 and 8 in the cell.", "method": "Plane-wave PAW DFT in our DFT code, with a smooth cutoff centred on 570 eV, a Γ-centred 2×2 mesh, a dipole correction, and Gaussian smearing of 0.02 eV, extrapolated to zero. Slabs and gases were relaxed in r²SCAN+rVV10. RPBE, rev-vdW-DF2 and HSE06 are single points on the r²SCAN+rVV10 structures and lattice, and of those only rev-vdW-DF2 has dispersion. The cell keeps the untreated lattice, so a modified layer can be strained. Energies have no zero-point, thermal or spin–orbit terms, and none is a barrier. Each slab's energy had a search for lower electronic states, spin-polarised ones included (a lighter one in HSE06). Each gas is the lowest of a few shapes, in each functional's own lowest spin, which needn't be the measured ground state.", "starting_surface": "Al₄₈H₃₆N₆₀, over 100.1 Å². The slab was cut from the bulk crystal, with 4 bilayers, and H on three in four of the back's N atoms, which fills its bands. The lowest 2 bilayers and those H are held. The best arrangements from annealing with the learned potential PET-MAD-S were at most 0.01 eV lower in DFT. The slab is undoped, so the field of the crystal's spontaneous polarisation isn't screened by carriers. Its lowest empty level lies at its back, which narrows its gap and can take an adsorbate's electron.", "search": "Basin hopping with short anneals, on the learned potentials PET-MAD-XS and PET-MAD-S (1.6), which have no spin, tried 4,112 structures, with the added atoms on the surface, in its bonds and beneath it. The lowest structures on like materials, at a neighbouring coverage (after a further search) and with other added elements were also tried here, first on a learned potential. The surface's own atoms could move, but none was added or lost. A structure didn't count if a molecule had come off (but for a hydride that hydrogen bonds hold), if two like added atoms had bonded, if one lay among the held atoms, or if it stood over 6 Å above the starting top. DFT calculated 16 of them and relaxed 16, with PET-MAD-S choosing the optimiser's steps. The lowest in this cell needn't be the real surface's form, nor one that it can reach.", "known_errors": "This surface's values haven't been checked against measurements. On elemental metals, r²SCAN+rVV10 overbound 14 measured adatoms by a mean 12% of their bonds (0.41 eV), and RPBE erred by 5%. Against nine measured enthalpies of reactions among main-group gases, the bare electronic energies were off by a mean 2% (0.16 eV) in r²SCAN+rVV10, 8% in RPBE, 5% in rev-vdW-DF2 and 2% in HSE06. Against four of tungsten's fluorides, which also lack spin–orbit coupling, r²SCAN+rVV10 overbound by a mean 7% (0.9 eV). Removal energies haven't been checked against measurements, and aren't etch rates. They can jump by several eV between coverages, with how well the hole heals. Of about 1,600 whose remaining atoms another calculation also reached, a fifth were over 10% lower with the rest in its lowest known form. RPBE's removal energies can be far below the others'. In one test each on Si, TiN and HfO₂, relaxing the slabs in RPBE at its own volume raised them by 1, 5 and 19% (up to 0.65 eV), which closed under a fifth of that difference. A second search, twice as hard and from another seed, ended over 0.05 eV a cell above or below the first in 3 of 78 plain overlayers, and in 33 of 76 rebuilt layers. Those 33 differed by a median 3% of the mean reaction energy (0.04 eV), and four by over 10%. On the same structures and one k-point, VASP differed from our DFT code by a mean 0.7% in both 173 reaction energies (0.01 eV) and 100 removal energies (0.03 eV). Lower structures can still have been missed. A rebuilt layer's shift of levels depends on the structure that its search ended in, which all the methods share. In 76 such layers a second search moved it by a mean 22% (0.24 eV) in r²SCAN+rVV10, and by up to 2 eV, with a change of sign. It moved 78 plain overlayers' shifts by a mean 4%, and seven of those by 0.05 to 0.5 eV.", "lowest_structure_in_r²SCAN+rVV10": "Back bonds broken in the cell: 3. Added atoms that lie beneath a neighbour, other than H on N, O or a halogen: 0. Atoms other than H, N, O, S and halogens that lie over 1.2 Å from the starting places that they best match: 1 Al (up to 4.5 Å; 1 lifted by over 1.5 Å, and at most 2.6). Still whole: 0 of the 1 HCl. New bonds to the starting surface's terminal groups aren't counted, though those can take part. The starting surface had 1 NH₃ more.", "reaction_energies_eV (negative is downhill)": [{"reaction": "HCl(g) → HCl(surface, split or whole)", "mean_from_the_starting_surface": {"r²SCAN+rVV10": -1.46, "RPBE": -1.26, "rev-vdW-DF2": -1.36, "HSE06": -1.36}, "methods_on_its_sign": "they agree"}], "taking_off_an_atom": {"about": "The energy to take one atom of the surface into the gas, alone or with ligands from within 5 Å. PET-MAD-S ranked up to 12 unlike atoms that have enough within that reach, mostly with only their own and the nearest others, and DFT relaxed what the easiest of those left behind. That had no further search, so each value is an upper bound on its reaction's energy in this cell. A lone atom was taken from a modified site. Bonds and moves are net changes, since a like atom can drop into the hole. Only these products were tried.", "from_this_surface": [{"leaves_as": "NH₃(g)", "its_unpaired_electrons_in_r²SCAN+rVV10": 0, "energy_eV": {"r²SCAN+rVV10": 2.02, "RPBE": 1.0, "rev-vdW-DF2": 1.79, "HSE06": 1.59}, "methods_on_the_sign": "they agree", "bonds_cut": {"Al–N": 1, "N–H": 1}, "its_ligands": "It had 2 of its 3 ligands, and took 1 from other atoms.", "atoms_tried": 12, "largest_move_of_the_rest_Å": 1.54, "with_the_rest_in_its_lowest_known_form": {"about": "Another calculation reached a lower structure of the remaining atoms, as the surface with NH₂ replaced by Cl (1 in the cell). Getting there from this one may take several hops, which weren't calculated.", "energy_eV": {"r²SCAN+rVV10": 0.32, "RPBE": 0.2, "rev-vdW-DF2": 0.27, "HSE06": 0.24}}}]}, "the_modified_layer": {"about": "All in r²SCAN+rVV10, as means over each group. For the surface's own atoms, two numbers are the values before and after the modification. Bonds are judged by distance. A back bond joins two of the starting surface's atoms, other than H and terminal groups, and counts as broken once it's 25% longer or another atom has gone into it. ICOHP (more negative for a stronger covalent bond, and not a bond energy) and the bond order ICOBI come from our DFT code's own, still provisional projection, and compare only between bonds of the same elements. Bader's charges are left out where their basins are in doubt. Löwdin's depend on the projection, and show only trends.", "added_atoms": [{"atoms": "1 Cl, held by hydrogen bonds alone", "Bader_charge_e": -0.79, "Löwdin_charge_e": -0.64}, {"atoms": "1 H, bonded to 1 N", "height_over_those_Å": 0.33, "Bader_charge_e": 0.38, "Löwdin_charge_e": 0.3, "H–N": {"length_Å": 1.026, "ICOHP_eV": -9.12, "ICOBI": 0.82}}], "lowest_and_highest_added_atom_over_the_starting_top_Å": [-2.76, 0.66], "mean_distance_to_the_nearest_like_added_atom_Å": {"Cl": 10.75, "H": 10.75}, "the_surface's_atoms": [{"atoms": "1 N, bonded to 1 H of the added atoms", "rise_Å": -0.04, "Bader_charge_e": [-2.49, -2.07], "change_of_Löwdin_charge_e": 0.09, "back_bonds_an_atom": {"before": 4.0, "kept": 3.0, "broken": 1.0}, "kept_back_bonds": {"to": "Al", "length_Å": [1.887, 1.89], "ICOHP_eV": [-5.74, -5.6], "ICOBI": [0.622, 0.587]}}], "broken_back_bonds_in_the_cell": 3, "held_by_hydrogen_bonds_alone": {"Cl⁻": 1}}, "levels_eV": {"about": "The edges are the highest filled and lowest empty levels on the mesh, from the vacuum over the top face. The whole slab's are often states of its untreated back, so the upper half's take only levels with a third or more of their weight above about the starting slab's middle, and can jump by 1 eV or more as a level crosses that share. They are a thin slab's, which may be surface states, and aren't the bulk's ionisation energy or electron affinity.", "edges": {"r²SCAN+rVV10": {"before": {"whole_slab": [-5.17, -2.33], "upper_half": [-5.17, -0.79]}, "after": {"whole_slab": [-5.71, -3.05], "upper_half": [-5.71, -1.31]}}, "HSE06": {"before": {"whole_slab": [-5.81, -2.39], "upper_half": [-5.81, -0.76]}, "after": {"whole_slab": [-6.35, -3.14], "upper_half": [-6.35, -1.22]}}}, "rise_of_the_vacuum_level_over_the_held_atoms'_potential": {"r²SCAN+rVV10": 0.72, "RPBE": 0.73, "rev-vdW-DF2": 0.69, "HSE06": 0.75}}, "other_structures": {"others_that_r²SCAN+rVV10_relaxed_to_within_0.01_to_0.2_eV_a_cell": 4, "some_with_other_sites_or_bonds (which needn't be the next lowest)": [{"r²SCAN+rVV10_energy_above_this_one_eV_a_cell": 0.3, "added_atoms": "1 Cl held by hydrogen bonds alone; 1 H bonded to 1 N. Broken bonds of the surface's own: 0."}]}, "structure": {"about": "Relaxed in r²SCAN+rVV10, in Cartesian Å, and without its 57 deepest atoms.", "cell": [[10.752, 0.0, 0.0], [-5.376, 9.311, 0.0], [0.0, 0.0, 31.0]], "added": ["Cl 7.26 3.21 14.18", "H 6.56 2.39 10.75"], "others": ["H 6.06 6.00 16.10", "H 4.79 7.04 16.05", "N 5.49 6.57 15.49", "Al 5.37 6.28 13.74", "H -4.13 8.62 13.54", "H 5.12 2.10 13.54", "H 9.21 2.14 13.52", "H 3.99 0.90 13.51", "H -0.17 1.22 13.50", "H 1.94 0.78 13.46", "H -0.27 8.15 13.46", "H 1.12 2.80 13.44", "H -1.63 4.23 13.41", "H -2.98 6.70 13.37", "H 2.00 5.46 13.36", "H 1.85 8.47 13.35", "H 3.70 4.46 13.34", "H 0.02 4.43 13.32", "H 0.91 6.63 13.32", "H 4.46 8.58 13.30", "H 2.73 2.73 13.29", "H 8.01 0.62 13.25", "H 5.25 4.00 13.24", "H 7.31 5.15 13.21", "H -1.83 8.15 13.21", "H -0.96 5.78 13.20", "H 6.32 0.58 13.19", "H 3.40 7.31 13.08", "N 9.79 1.53 12.96", "N -0.87 4.76 12.95", "N -3.59 9.24 12.95", "N -0.98 7.64 12.95", "N 4.60 4.73 12.95", "N 1.91 3.21 12.95", "N 4.62 1.46 12.94", "N 1.80 6.36 12.93", "N 7.19 0.08 12.92", "N 7.07 6.11 12.92", "N 4.38 7.64 12.90", "Al -0.87 1.54 11.13", "Al 4.44 1.54 11.12", "Al -3.60 9.31 11.10", "Al 1.81 3.11 11.09", "Al -0.91 7.78 11.08", "Al 1.79 6.22 11.07", "Al 4.53 4.65 11.01", "Al -0.86 4.70 11.01", "Al 7.15 6.17 11.00", "Al 4.48 7.74 10.99", "Al 1.81 9.30 10.99", "H 8.10 3.26 10.78", "N 0.90 1.56 10.47", "N 3.56 0.01 10.47", "N 3.59 3.10 10.46", "N 0.89 7.77 10.46", "N -4.48 7.77 10.46", "N 0.91 4.66 10.45", "N 3.56 6.20 10.45", "N -1.79 6.22 10.45", "N -1.69 3.11 10.45", "N 8.97 0.01 10.45", "N 6.24 4.71 10.42", "N 6.21 1.48 10.42", "Al 6.27 4.65 8.61", "Al 0.90 1.55 8.59", "Al 3.57 0.01 8.58", "Al 3.59 3.10 8.58", "Al 0.89 7.76 8.57", "Al -4.47 7.76 8.57", "Al 3.59 6.19 8.56", "Al 0.90 4.65 8.56", "Al -1.80 6.21 8.56", "Al 8.97 0.01 8.56", "Al 8.96 3.10 8.54", "Al 6.26 1.56 8.53", "N 4.48 7.76 7.96", "N 1.79 9.31 7.96", "N -0.89 4.66 7.96", "N 1.79 3.10 7.96", "N -0.89 7.77 7.96", "N 1.79 0.00 7.95", "N 1.79 6.21 7.95", "N -0.89 1.56 7.95", "N 7.17 3.10 7.95", "N 4.47 1.55 7.95", "N -3.58 6.21 7.94", "N 4.48 4.65 7.94"]}, "run_times": ["r²SCAN+rVV10 relaxation of the starting surface in our DFT code, with other functionals' single points (144 atoms): 1,039 s on 16 vCPUs (Intel Xeon).", "r²SCAN+rVV10 relaxations of a gas in our DFT code, with other functionals' single points, 2 runs (2 to 4 atoms): 56 to 291 s each on 8 vCPUs (AMD EPYC).", "relaxations with the treatment undone, on the learned potential PET-MAD-S (1.6): 45 s on 16 vCPUs (AMD EPYC 9755).", "HSE06 single points in our DFT code, from r²SCAN+rVV10's states, 2 runs (144 to 146 atoms): 499 to 1,172 s each on 32 vCPUs (Intel Xeon).", "basin hopping on the learned potentials PET-MAD-XS and PET-MAD-S (1.6), 3 runs (146 atoms): 1,759 to 2,111 s each on 16 vCPUs (AMD EPYC, Intel Xeon).", "r²SCAN+rVV10 relaxations of a coverage's candidates in our DFT code, with other functionals' single points (146 atoms): 2,700 s on 16 vCPUs (Intel Xeon).", "relaxations with a learned potential, and not DFT, 3 runs (146 atoms): 1 to 3 s each on one shared H100.", "r²SCAN+rVV10 relaxations of the surfaces that products leave behind, in our DFT code, with other functionals' single points, 2 runs (142 atoms): 435 to 1,541 s each on 16 vCPUs (AMD EPYC, Intel Xeon 6975P-C)."]}